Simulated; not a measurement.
{"step": "N(CH3)3* → CH3N(CH2)CH3* + H*", "face": "Al₃Ta(110)", "about": "Part of a network of reactions for the thermal atomic layer deposition of Al3Ta on itself. The slab was cut from the crystal at rev-vdW-DF2's lattice (a = 3.846, c = 8.550 Å), and is 8.1 Å thick, with its lowest 57% of atoms held and Al outermost. In rev-vdW-DF2 it had the lowest surface energy of 23 endings of 9 low-index faces that aren't polar, each in its smallest cell, at chemical potentials midway between those of the film's equilibria with its two neighbouring solids. In rev-vdW-DF2's tests of this slab with Cl, CO and an adatom, a finer k-mesh than the energies' moved an energy of adsorption by up to 0.01 eV (0.7%), a wider cell (where the site was the same) by 0.01 eV (0.6%), and more held layers by 0.04 eV (2.3%), where the percentages are of those energies' mean size.", "method": "Plane-wave PAW DFT in our DFT code. rev-vdW-DF2 made the structures and vibrations, from starts that learned potentials proposed, and r²SCAN+rVV10, optB88-vdW and RPBE are single points on those structures. optB88-vdW is close kin to rev-vdW-DF2, so their agreement shows little, and RPBE has no dispersion, so it binds large fragments too weakly. A star marks what is adsorbed. Each fragment is alone in its cell on a clean face, where a film that grows is crowded and rough. Energies are electronic, with no zero-point energy unless they say so. The slab is Al66Ta18, with its lowest 48 atoms held, in a cell of 1.40 nm² by 25 Å, with a dipole correction. Its k-mesh is 2×2 shifted for structures and 3×3 for energies, which are extrapolated from a Gaussian smearing of 0.2 eV. Each energy had a search for lower electronic states. rev-vdW-DF2's also tested for a magnet, and the other methods have spin only where it found one. Wavenumbers are with the slab held still, so by the reduced mass the stretch of a bond to one of its atoms is too low, by up to about half where that atom is much the lighter. Reactants and products are each at their lowest found, and apart, from runs that aren't among those timed here. Free molecules and solids were relaxed in rev-vdW-DF2 too, in cells and meshes of their own, and each method has one cutoff for them and the slab. Atoms count as bonded within 1.22 times the sum of their covalent radii plus 0.1 Å, and hollows of different stacking aren't told apart.", "search": "The learned potential PET-MAD began 18 scans and 40 guesses with the bonds half made, and refined the lowest, which it also tried at 24 other places. Another learned potential climbed from 32 copies of the lowest tops. DFT tried 2 of the lowest paths, and a lower one may exist. Moves between sites and conformers are taken to be faster than the step. One calculator jumped between all these structures, which is the likely cause of any warning on its trajectory's energy.", "known_errors": ["Against 15 barriers of small molecules on Ru, Rh, Ir and NiAl, derived from measurements (three are those of functionals that match molecular beams, one of them RPBE), the mean absolute error was 0.41 eV (46% of the mean size) in rev-vdW-DF2, 0.50 (55%) in r²SCAN+rVV10, 0.35 (39%) in optB88-vdW and 0.16 (18%) in RPBE. On average rev-vdW-DF2 put the 7 from the gas 0.56 eV (77%) too low, the 5 splittings on the surface 0.29 eV (31%) too low and the 3 recombinations 0.28 eV (22%) too high. In rev-vdW-DF2, 29 differences between them of over 0.2 eV (0.87 on average) were 58% off, and 86% had the right sign. So rev-vdW-DF2 missed our pass mark (0.2 eV and 25%, with differences under 50% off and 85% right in sign). RPBE met it. Trends between faces are barely tested. No measured case had a halogen, a precursor or a large ligand, or was on Mo or a silicide.", "A random 162 steps were searched again on PET-MAD alone, about three times as hard and from another seed. In rev-vdW-DF2 its top was over 0.1 eV lower (about 14% of a typical barrier) in 24, and that much higher in 11. Only 10 of the lower ones were converged saddles that lead to the products, and those were at most 0.5 eV lower.", "As a test of the program alone, VASP made r²SCAN+rVV10 single points on the same structures for 1099 steps of smaller fragments without spin. Its barriers differed from our DFT code's by a mean 0.004 eV (0.6% of their mean size), and by at most 0.03."], "outcome": "The top is a saddle that was converged on DFT's forces, with a negative curvature along its mode. DFT relaxations from its two sides gave the structures before and after it. Those could stop at 0.05 eV/Å, so either may be a shelf and no true minimum.", "top_above_the_reactants_eV": {"rev-vdW-DF2": 1.51, "r²SCAN+rVV10": 1.55, "optB88-vdW": 1.57, "RPBE": 1.65, "range": "0.14 eV, 9% of their mean size (0.06 eV without RPBE)"}, "top_above_the_free_molecule_eV": {"rev-vdW-DF2": 0.42, "r²SCAN+rVV10": 0.38, "optB88-vdW": 0.43, "RPBE": 1.36, "range": "0.98 eV, 151% of their mean size (0.05 eV without RPBE)", "signs": "agree"}, "reaction_energy_eV": {"rev-vdW-DF2": 0.32, "r²SCAN+rVV10": 0.39, "optB88-vdW": 0.28, "RPBE": 0.43, "range": "0.15 eV, 42% of their mean size (0.11 eV without RPBE)", "signs": "agree"}, "rates": {"about": "By transition-state theory, at kT/h over the highest in free energy of the top and the two sides, with no tunnelling, diffusion or count of equivalent paths. Where two fragments meet, a constant is per site, and is to be multiplied by both coverages. The adsorbate's atoms vibrate harmonically on a rigid slab, with imaginary modes and those under 50 cm⁻¹ raised to that, which understates the entropy of what is loosely bound.", "°C": [200, 300, 400], "forward": {"rev-vdW-DF2_zero_point_change_to_the_top_eV": -0.18, "rev-vdW-DF2_prefactor_over_the_top_at_300_°C_per_s": "2.5e+12", "log10_rate_constant_per_s": {"rev-vdW-DF2": [-1.8, 0.8, 2.5], "r²SCAN+rVV10": [-2.3, 0.3, 2.2], "optB88-vdW": [-2.4, 0.2, 2.1], "RPBE": [-3.3, -0.5, 1.5], "range": [1.5, 1.3, 1.0], "range_without_RPBE": [0.6, 0.6, 0.4]}}, "backward": {"rev-vdW-DF2_zero_point_change_to_the_top_eV": -0.01, "rev-vdW-DF2_prefactor_over_the_top_at_300_°C_per_s": "1.5e+13", "log10_rate_constant_per_s": {"rev-vdW-DF2": [0.7, 2.9, 4.5], "r²SCAN+rVV10": [0.9, 3.1, 4.6], "optB88-vdW": [-0.4, 2.0, 3.7], "RPBE": [0.3, 2.6, 4.2], "range": [1.3, 1.1, 0.9], "range_without_RPBE": [1.3, 1.1, 0.9]}}, "from_the_gas": {"about": "Of an ideal gas that is trapped at every collision, and then either leaves or takes this step, on 15 sites a nm².", "collisions_per_site_and_s_at_10_Pa": [11000.0, 9500.0, 8800.0], "log10_chance_per_collision": {"rev-vdW-DF2": [-7.9, -7.2, -6.6], "r²SCAN+rVV10": [-7.5, -6.8, -6.3], "optB88-vdW": [-8.0, -7.2, -6.7], "RPBE": [-17.9, -15.4, -13.6], "range": [10.4, 8.6, 7.3], "range_without_RPBE": [0.5, 0.4, 0.4]}}}, "in_rev-vdW-DF2": {"apart": {"N(CH3)3*": "N to 1 Al", "CH3N(CH2)CH3*": "C to 1 Al; N to 1 Al", "H*": "H to 2 Al"}, "along_the_path": {"before": {"eV_against_the_top_on_the_structures_mesh": -1.51, "parting_C1–H3_Å": 1.1, "bonded": "N to 1 Al"}, "top": {"eV_against_the_top_on_the_structures_mesh": 0.0, "parting_C1–H3_Å": 1.5, "bonded": "C to 1 Al; H to 1 Al; N to 1 Al"}, "after": {"eV_against_the_top_on_the_structures_mesh": -1.47, "parting_C1–H3_Å": 2.49, "bonded": "C to 1 Al; H to 2 Al and 1 Ta; N to 1 Al"}}, "at_the_top": {"bonds_to_the_slab_Å": {"C1–Al(s)": [2.35], "H3–Al(s)": [1.75], "N5–Al(s)": [2.13]}, "own_bonds_Å": {"C1–N5": 1.48, "N5–C6": 1.48, "N5–C10": 1.48}, "bader_charge_e": -0.78, "bader_charges_e": {"C1": -0.07, "N5": -1.13, "C6": 0.29, "C10": 0.29}, "work_function_eV": {"clean": 4.01, "with_it": 3.35}, "largest_move_of_a_slab_atom_Å": 0.09, "wavenumbers_cm-1": "1382i 59 93 104 187 197 270 275 342 412 427 501 609 773 882 965 991 1051 1060 1077 1165 1225 1234 1376 1384 1415 1425 1428 1442 1447 1496 2912 2923 2944 2993 3001 3012 3020 3021", "structure_Å": "C1 0.00 0.00 2.14; H2 -0.22 -0.87 2.78; H3 0.07 -0.79 0.87; H4 -0.61 0.85 2.48; N5 1.44 0.36 2.14; C6 2.24 -0.69 2.82; H7 1.95 -0.76 3.88; H8 2.07 -1.65 2.33; H9 3.31 -0.43 2.75; C10 1.69 1.67 2.78; H11 1.07 2.43 2.28; H12 2.75 1.94 2.64; H13 1.44 1.63 3.85; Al(s) -0.87 0.41 0.00; Al(s) 1.98 0.40 0.08"}}, "notes": ["No barrier was sought between the gas and its adsorbed state."], "notes_on_the_results": {"doubts": ["The minimum just after the top lies 0.33 eV below the products apart, so the way back from there is that much higher."]}, "run_times": ["a search for a fragment's poses with the learned potential PET-MAD (97 atoms): 427 s on 16 vCPUs (AMD EPYC).", "a search for a step's saddles with the learned potential PET-MAD (97 atoms): 871 s on 16 vCPUs (AMD EPYC).", "rev-vdW-DF2 search for a saddle and its ends in our DFT code, with the learned potential PET-MAD choosing the steps (97 atoms): 1,898 s on 16 vCPUs (Intel Xeon).", "rev-vdW-DF2 relaxation of a slab in our DFT code (84 atoms): 35 s on 16 vCPUs (AMD EPYC).", "rev-vdW-DF2 single point on a slab in our DFT code, with a search for lower electronic states, 3 runs (84 to 97 atoms): 18 to 240 s each on 16 vCPUs (AMD EPYC).", "r²SCAN+rVV10 single point on a slab in our DFT code, with a search for lower electronic states, 2 runs (84 to 97 atoms): 126 to 158 s each on 16 vCPUs (AMD EPYC).", "optB88-vdW single point on a slab in our DFT code, with a search for lower electronic states, 2 runs (84 to 97 atoms): 29 to 46 s each on 16 vCPUs (AMD EPYC).", "RPBE single point on a slab in our DFT code, with a search for lower electronic states, 2 runs (84 to 97 atoms): 28 to 94 s each on 16 vCPUs (AMD EPYC, Intel Xeon).", "searches for saddles and their ends with a learned potential, and not DFT (97 atoms): 33 s on one shared H100.", "rev-vdW-DF2 force constants of an adsorbate by finite differences in our DFT code, 3 runs (97 atoms): 496 to 1,418 s each on 16 vCPUs (AMD EPYC, Intel Xeon)."]}